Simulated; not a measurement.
{"formula": "Rb3CaHg2Cl9", "space_group": "P-3m1", "property": "Bader charges", "method": {"name": "r²SCAN+rVV10, with Bader's analysis of the density", "program": "our DFT code", "known_error": "In our tests on over 100 crystals, our DFT code's and VASP's mean charges of an element differed by 0.01 e in the median, and by about 0.3 e at most, in perchlorates, where our DFT code's match a calculation with all the electrons."}, "notes": ["Sites are numbered by element in the order of the structure's list, and are given only where an element's atoms differ by 0.05 e or more.", "A Bader charge is not an oxidation state: in a salt it's usually smaller, and in an alloy it also counts how the atoms share the space.", "Our own script averages the atoms' charges, and gives any maximum of the density on a bond between two like atoms of a non-metal or metalloid to those atoms.", "The values leave out spin–orbit coupling.", "The remaining notes are on the crystal's structure and ground state.", "The gap of a halide in r²SCAN+rVV10 is typically 25 to 35% too narrow, by our tests."], "structure": {"cell": {"a": 7.46, "c": 9.142}, "sites": [["Rb", "1a", 0, 0, 0], ["Rb", "2d", "1/3", "2/3", 0.3266], ["Ca", "1b", 0, 0, 0.5], ["Hg", "2d", "1/3", "2/3", 0.8349], ["Cl", "3e", 0.5, 0, 0], ["Cl", "6i", 0.1676, 0.8324, 0.6687]], "relaxed_in": "r²SCAN+rVV10", "starting_structure": "a calculated one from the Alexandria database"}, "values": {"mean_charges_e": {"Rb": 0.9, "Ca": 1.57, "Hg": 0.98, "Cl": -0.69}, "charges_of_unlike_sites_e": {"Cl1": -0.62, "Cl2": -0.73}, "mean_basin_volumes_Å3": {"Rb": 31.0, "Ca": 12.4, "Hg": 18.7, "Cl": 33.0}}, "ground_state": {"method": "r²SCAN+rVV10", "program": "our DFT code", "energy_above_hull_meV_per_atom": 43, "magnetic_order": "none"}, "run_times": {"this_property": ["Our DFT code, r²SCAN+rVV10 single point with Bader charges (15 atoms, 100 k-points): 28 s on 4 vCPUs (Intel Xeon)."]}}